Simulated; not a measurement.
{"formula": "BaSnO3", "space_group": "Pm-3m", "property": "the electronic and static permittivities, Born charges and optical vibrations at Γ", "method": {"name": "the dielectric response, starting from the crystal as relaxed in HSE06+D3", "program": "our DFT code", "run_in": "HSE06+D3", "as_run": ["Our DFT code calculated the response to a field and the vibrations at Γ by perturbation theory in HSE06+D3, for the relaxed crystal."], "by_quantity": ["birefringence: HSE06+D3, of the electrons alone, at long wavelengths; in size", "refractive index: HSE06+D3, of the electrons alone, at long wavelengths"], "in_general": "Perturbation theory gives the electronic permittivity and, except in most magnets, the Born charges. Where it can't take the ground state's functional, another stands in. Harmonic vibrations give the ions' part. Against measurements, r²SCAN's electronic permittivity was typically 5% off (HSE06's 2%), at worst 31% high or 66% low, and the top frequency 3%. Across 120 crystals, r²SCAN's static permittivity was typically 4% off below 20, and 21% above. Our DFT code gives the electrons' response and force constants. A repeat uses VASP. Our own scripts take slopes where runs give only forces or Berry phases, impose symmetry and sum rules, find the modes, and apply Gonze and Lee's formulas."}, "notes": ["Our DFT code calculated the response to a field and the vibrations at Γ by perturbation theory in HSE06+D3, for the relaxed crystal."], "structure": {"cell": {"a": 4.088}, "sites": [["Ba", "1a", 0, 0, 0], ["Sn", "1b", 0.5, 0.5, 0.5], ["O", "3c", 0, 0.5, 0.5]], "relaxed_in": "HSE06+D3", "starting_structure": "a measured one from the Crystallography Open Database"}, "values": {"electronic_permittivity": 4.05, "static_permittivity": 17.8, "refractive_index": 2.013, "birefringence": 0, "lowest_optical_vibration_at_Γ_in_cm⁻¹": 134, "highest_vibration_at_Γ_without_the_longitudinal_shift_in_cm⁻¹": 657, "highest_vibration_at_Γ_with_the_longitudinal_shift_in_cm⁻¹": 752}, "notes_on_the_results": {"notes": ["Electronic permittivity ε∞, with the ions held: 4.05. Well below the gap and above the vibrations, the mean gives a refractive index of 2.013.", "Born charges in e, as means over directions: Ba +2.77, Sn +4.44, O −2.40 (principal values −3.28, −1.97 and −1.97).", "Static permittivity, with the ions free and the cell held: 17.8. Of the 13.8 that the ions add to the mean, 8.07 comes from the vibration at 255 cm⁻¹ (kinetic energy 74% O and 25% Sn) and 4.80 from that at 134 cm⁻¹ (55% Ba, 30% Sn and 15% O). The polar vibrations' mean frequency, weighted by what each adds and taken over inverse squares, is 187 cm⁻¹.", "Optical vibrations at Γ, without the longitudinal shift, in cm⁻¹: 134* (×3), 234 (×3), 255* (×3), 657* (×3). Those marked * are infrared-active. The lowest one's kinetic energy is 55% Ba, 30% Sn and 15% O, and the highest one's 95% O. With the field that a long polar wave brings, the highest frequency in any direction is 752 cm⁻¹."]}, "run_times": {"this_calculation": ["Our DFT code, HSE06+D3 DFPT Γ-point phonons with their ground state (5 atoms, 256 k-points): 2.0 min on 16 vCPUs (Intel Xeon).", "Our DFT code, HSE06 single point (5 atoms, 54 k-points): 5 s on 16 vCPUs (Intel Xeon).", "Our DFT code, HSE06 DFPT permittivity and Born charges with their ground state (5 atoms, 54 k-points, 96-point k-mesh for the field's response in a reduced basis, 3×3×3 k-mesh for the exact exchange in that response): 66 s on 16 vCPUs (Intel Xeon).", "Together these used 51 vCPU-minutes."]}}